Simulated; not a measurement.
{"formula": "K3Y2BiO6", "space_group": "C2/m", "property": "refractive index and optical absorption", "method": {"name": "r²SCAN by independent particles, moved to HSE06's gap, without excitons, local fields, phonons or spin–orbit coupling", "program": "dft", "known_error": "In our tests on 54 crystals with direct gaps over 1.2 eV, it missed the refractive index measured below the gap by 3% on average, while Abbe numbers were about a quarter too high, and absorption near the edge was often only half the measured."}, "notes": ["If p, d or f levels of Bi form a band edge, spin–orbit coupling mixes them, which can brighten a weak or forbidden transition, though not one that parity forbids, and can shrink the spread between polarisations.", "The onsets share the error of HSE06's gap. In our tests on 56 compounds of Tl, Pb or Bi, HSE06 without spin–orbit coupling missed the measured gap by 0.5 eV on average, and was usually too wide.", "Coordinates of k are in the reciprocal axes of the conventional cell.", "The remaining notes are on the crystal's structure and ground state.", "With spin–orbit coupling a gap in r²SCAN is usually too narrow, so it needn't be nearer the real one than the gap without."], "caution": "Some of these results are doubtful; see the notes after them.", "values": {"refractive_index_at_long_wavelengths": 1.97, "electronic_permittivity": 3.89, "refractive_index_at_589_nm": 2.03, "refractive_index_at_589_nm_by_polarisation": {"perpendicular to the ab plane": 1.95, "along a": 2.07, "along b": 2.07}, "birefringence_at_long_wavelengths": 0.111, "birefringence_at_589_nm": 0.118, "abbe_number": 24, "onset_of_direct_absorption_at_1_per_μm_eV": 4.3, "onset_above_band_gap_eV": 0.03, "onset_of_direct_absorption_at_10_per_μm_eV": 4.34, "direct_absorption_at_589_nm_per_μm": 0, "efficiency_of_an_ideal_solar_cell_0.5_μm_thick_by_direct_absorption_percent": 0.0}, "structure": {"cell": {"a": 6.061, "b": 10.497, "c": 6.522, "beta": 108.06}, "sites": [["K", "2a", 0, 0, 0], ["K", "4g", 0, 0.3356, 0], ["Y", "4h", 0, 0.1668, 0.5], ["Bi", "2d", 0, 0.5, 0.5], ["O", "4i", 0.2163, 0, 0.6912], ["O", "8j", 0.2376, 0.3262, 0.6915]], "relaxed_in": "r²SCAN", "starting_structure": "a calculated one from the Alexandria database"}, "ground_state": {"method": "r²SCAN", "program": "dft", "energy_above_hull_meV_per_atom": 25, "magnetic_order": "none"}, "notes_on_the_results": {"notes": ["Every transition is moved up by 0.67 eV, which makes the least direct gap 4.30 eV, as in HSE06. The band gap in HSE06 is 4.26 eV, and without phonons nothing is absorbed between the two.", "The transition across r²SCAN's least direct gap, at a point near k = (0, 0.38, 0.5), is weak: its Kane energy 2|p|²/m is 0.64 eV, as a mean over polarisations. The first transition at that point whose mean Kane energy is 1 eV or more lies 1.43 eV higher. But absorption is strong just above that gap, so the transition across the least direct gap doesn't describe the edge.", "Some polarisation reaches 1 per μm at 4.30 eV, and at 4.47 eV all of them do, a spread of 0.18 eV. The first polarisation lies nearly perpendicular to the ab plane and the last along b, 90° apart.", "Up to 11 eV, the mean ε₂, smoothed by 0.1 eV, has peaks of 1.8 at 4.5 eV, 5.4 at 5.6 eV, 5.5 at 6.1 eV and 6.6 at 7.4 eV.", "Spin–orbit coupling, which is left out, narrows the least direct gap by 0.44 eV, and may move the onsets by as much.", "The remaining notes are on the crystal's structure and ground state.", "Without spin–orbit coupling, a wide gap in r²SCAN of an oxide of Bi is typically within about 10% of the measured edge of absorption."]}, "run_times": {"this_property": ["HSE06 single point with band energies (12 atoms, 3×3×3 k-mesh, bands at 8 k-points): 10 s on 16 vCPUs (AMD EPYC).", "r²SCAN single point with independent-particle optics (12 atoms, 100 k-points, 101 bands, k·p interpolation between the k-points): 1.7 min on 4 vCPUs (Intel Xeon).", "r²SCAN single point with independent-particle optics (12 atoms, 100 k-points, 1 k-point for the optics, 33 empty bands): 27 s on 4 vCPUs (Intel Xeon).", "Together these used 11 vCPU-minutes."]}}